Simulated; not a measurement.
{"formula": "Fe2TiSi", "space_group": "Fm-3m", "property": "point defect", "of": {"defect": "Fe vacancy"}, "method": {"name": "r²SCAN supercell at one k-point, searched from several starting structures in PBEsol, corrected for its size, and set against HSE06's band edges", "program": "VASP 6.6.1, with our DFT code for the band edges and the permittivity, and pydefect 0.10.1 for the correction", "known_error": "This sort of defect wasn't checked systematically, but donors' levels deeper than 0.1 eV were 0.4 eV from measured ones on average, and anion vacancies' 0.6 eV; formation energies were 0.5 eV off for Schottky and Frenkel pairs, nearly all in halides, and a like calculation of neutral oxygen vacancies was 0.8 eV off."}, "notes": ["Charges from +2 to −2 were calculated, in a supercell of 64 atoms whose images lie 9.8 Å apart. There, at one mean-value k-point, away from Γ, VASP relaxed eight defect structures with PBEsol, and then, with r²SCAN, the best at each charge that the defect held. A relaxation stops, often at its first step in the second functional, once it is predicted to gain under 4 meV more in the first or 8 meV in the second, and that gain is counted. One that runs out of steps may have up to 50 meV left. The size correction (after Kumagai and Oba) uses a static permittivity of 49.", "HSE06 may make the gap of a non-magnetic compound of Fe far too wide, as it does pyrite's by over 1 eV, so levels may lie nearer one edge or both than is given. The edges' error also passes into the formation energies of charged states, and of those with a shallow or localised carrier.", "The remaining notes are on the crystal's structure and ground state.", "In an intermetallic compound, boride, carbide or silicide of a transition metal, the gap in r²SCAN can be too wide as well as too narrow."], "caution": "Some of these results are doubtful; see the notes after them.", "values": {"host_band_gap_eV": 1.93, "stable_charges": [-1, -2], "further_charges_may_be_stable": true, "transition_levels": [{"charges": "-1/-2", "above_valence_band_eV": null, "below_conduction_band_eV": null}], "formation_energy_with_fermi_level_at_valence_band_top_eV": {"-1": null, "-2": 2.16}, "formation_energy_with_fermi_level_in_mid_gap_eV": 0.23, "growth_for_these_energies": {"favours_the_defect": "most", "chemical_potentials_from_elements_at_0_K_eV": {"Fe": -0.16}, "in_equilibrium_with": ["solid TiFeSi from the Materials Project"]}, "opposite_growth": {"chemical_potentials_from_elements_at_0_K_eV": {"Fe": 0.0}, "in_equilibrium_with": ["elemental Fe"], "adds_to_formation_energy_eV": 0.15}}, "structure": {"cell": {"a": 5.644}, "sites": [["Fe", "8c", 0.25, 0.25, 0.25], ["Ti", "4a", 0, 0, 0], ["Si", "4b", 0.5, 0.5, 0.5]], "relaxed_in": "r²SCAN", "starting_structure": "a calculated one from the Materials Cloud three-dimensional crystals database, as copied in the data set Massive Atomic Diversity"}, "ground_state": {"method": "r²SCAN", "program": "our DFT code", "energy_above_hull_meV_per_atom": 0, "magnetic_order": "none"}, "notes_on_the_results": {"notes": ["Aligned by the mean electrostatic potential, HSE06's valence-band top lies 0.52 eV below r²SCAN's, and its conduction-band bottom 0.64 eV above r²SCAN's, whose gap is 0.77 eV with the supercell's settings. Unless it is said below, a deep level stays put while those edges move, so its depth changes by that edge's shift.", "The level (−1/−2) isn't settled: at a charge of −1, its hole might trap itself in so polar a crystal, and no distortion that would trap it was calculated. It isn't known whether the defect can turn positive.", "At a charge of −2, its 4 nearest Ti (at first 2.44 Å away) move about 0.15 Å inwards, its 4 nearest Si (at first 2.44 Å away) move by under 0.05 Å on average, and its 6 nearest Fe (at first 2.82 Å away) move about 0.05 Å outwards.", "These further numbers aren't settled. With a calculated band mass of 0.6 free-electron masses, a hydrogen-like model would bind the hole at a charge of −1 by roughly 0.014 eV.", "Whether a charge more positive than −1 is stable isn't known, since that turns on an energy that this method can't give.", "These numbers aren't settled, and are only for information. With the Fermi level at the valence-band top, the formation energy came out at 2.14 eV or less at a charge of 0 and 2.14 eV or less at −1. A bound isn't a run's energy, but that of the next charge with a weakly bound carrier added.", "With the Fermi level less than 0.85 eV below the conduction-band bottom its energy is below zero, so it would form until it had pushed the Fermi level back."]}, "run_times": {"this_property": ["Our DFT code, r²SCAN single point (4 atoms, 6×6×6 k-mesh): 4 s on 4 vCPUs (AMD EPYC).", "Our DFT code, HSE06 single point with band energies (4 atoms, 7×7×7 k-mesh, bands at 1 k-point): 14 s on 16 vCPUs (AMD EPYC).", "Our DFT code, r²SCAN single point with band energies (4 atoms, 432 k-points, bands at 4 k-points): 4 s on 4 vCPUs (AMD EPYC).", "Our DFT code, r²SCAN DFPT Γ-point phonons, permittivity and Born charges with their ground state (4 atoms, 8×8×8 k-mesh, further k-points of its own for the field's response): 17 s on 4 vCPUs (AMD EPYC).", "pydefect, finite-size charge corrections, 7 runs: 2 to 4 s each on 4 vCPUs, summing to 19 s.", "Its runs, timed or not, include those on the perfect crystal, and any on an element, but not those behind its hull of competing phases."]}}